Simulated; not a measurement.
{"formula": "ScZrPt4Si2", "space_group": "Amm2", "property": "plasma frequency and Fermi velocity", "method": {"name": "r²SCAN", "program": "The DFT code and BoltzTraP2 26.3.1", "known_error": "In our tests on 28 metals, its plasma frequencies missed the measured ones by 13% in the median and were mostly too high, most of all in the magnets Fe and FeSn, at 1.7 and 2.6 times the measured."}, "notes": ["BoltzTraP2 interpolated the bands from 283 irreducible k-points. The sums over the Fermi surface are at 300 K, without spin–orbit coupling. The plasma frequency is Drude's, unscreened. All electrons are taken to have one mean free path λ, which isn't calculated. Correlations that make electrons heavier are left out."], "values": {"plasma_frequency_eV": 3.24, "rms_fermi_velocity_1e5_m_per_s": 4.78, "resistivity_times_mean_free_path_1e-16_ohm_m2": 23.9, "lowest_plasma_frequency_eV": 2.25, "highest_plasma_frequency_eV": 3.97, "resistivity_times_mean_free_path_along_best_axis_1e-16_ohm_m2": 18.4, "resistivity_times_mean_free_path_along_worst_axis_1e-16_ohm_m2": 43.8}, "structure": {"cell": {"a": 6.913, "b": 3.818, "c": 9.692}, "sites": [["Sc", "2a", 0, 0, 0], ["Zr", "2b", 0.5, 0, 0.1098], ["Pt", "4c", 0.2021, 0, 0.6941], ["Pt", "4c", 0.2979, 0, 0.4145], ["Si", "2a", 0, 0, 0.2835], ["Si", "2b", 0.5, 0, 0.8261]], "relaxed_in": "r²SCAN", "starting_structure": "a calculated one from the Open Quantum Materials Database"}, "ground_state": {"method": "r²SCAN", "program": "dft", "energy_above_hull_meV_per_atom": 0, "magnetic_order": "none"}, "notes_on_the_results": {"notes": ["The plasma frequency is 3.97 eV along b, 3.28 along a and 2.25 along c, with a root mean square of 3.24. On their own k-mesh, these sums have 0.28 states per eV and atom at the Fermi level.", "The resistivity times λ is 18.4 × 10⁻¹⁶ Ω m² along b, 20.7 along a and 43.8 along c, with a harmonic mean of 23.9."]}, "run_times": {"this_property": ["r²SCAN single point with band energies (8 atoms, 320 k-points, bands at 102 k-points): 24 s on 4 vCPUs (AMD EPYC).", "r²SCAN single point with band energies, 2 runs (8 atoms, 320 k-points): 16 s (bands at 283 k-points) and 22 s (bands at 320 k-points) on 16 vCPUs (AMD EPYC).", "BoltzTraP2, band interpolation and Boltzmann transport, 2 runs (8 atoms, 5 bands): 4 s (102 irreducible k-points) and 4 s (283 irreducible k-points) on 4 vCPUs (AMD EPYC).", "Together these used 12 vCPU-minutes."]}}